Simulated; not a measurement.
{"material": "amorphous SiO₂/largely crystalline HfO₂ with an oxide layer of 75% Nb and 25% Ca", "family": "dipole layers between amorphous silica and largely crystalline hafnia", "design": {"dopant": "Ca", "codopant": "Nb", "share": 75}, "added_cations_1e14_per_cm2": {"Ca": 1.81, "Nb": 5.44}, "method": "Learned potentials made this structure. NEP89 quenched the two films, and PET-MAD relaxed them, and then, with every mass set to 25 u, melted the middle of the stack at 5000 K, held it at 3200 K for 4.5 ps, cooled it to 1400 K in 9 ps and then to 100 K, and relaxed it. r²SCAN at 500 eV (PAW, Γ point, dipole correction) then relaxed it for up to 12 steps, towards 0.12 eV/Å. Atoms tagged 0 stayed where the potentials put them, and those tagged 2 moved as one body. The undoped stacks' and crystalline oxides' values were calculated beforehand in the DFT code, with the same PAW files. A threshold shift is the vacuum step of a blank, which is the same stack with a layer of HfO₂, less this stack's.", "check_against_measurements": "This method missed its check: for six elements, differences between mean shifts were 0.32 V off, where 0.25 was allowed and predicting no change gives 0.44. That supports a large change's direction, and not its size. The other quantities are unchecked. No measured shift was compared for Ca. No measured shift was compared for Nb.", "limits": "There is no silicon channel, gate metal or fixed charge, and the layer was put at the interface by hand. The potentials have no explicit long-range electrostatics. PET-MAD's energies favour large dipoles more than r²SCAN's do, so it probably exaggerates differences between layers. The slab's free faces can set its gap. The melt's height is fixed by an assumed volume for each oxide, which the added thickness mostly repeats.", "note": "This is one small glass. Its step scatters from glass to glass by 0.6 to 1.2 V, depending on the layer, so only the mean of many is a prediction. A state's shares are as the DFT code divides it among the atoms, and another division would give other shares.", "zero_of_the_shifts": "The blank only adds HfO₂ to HfO₂, which should shift nothing, yet its vacuum step lies 0.26 ± 0.05 V from that of the stack with no layer, for an unknown cause. So the zero of these shifts is unsure by about that much, and those from the blank were mostly more negative than the measured ones.", "threshold_shift_of_all_cells_V": {"mean": -0.289, "standard_error": 0.073, "cells": 126, "mean_from_the_stack_with_no_layer": -0.029}, "r2SCAN": {"vacuum_step_hafnia_less_silica_eV": -1.149, "slab_gap_eV": 2.869, "highest_filled_state_shares": {"O": 0.92, "Si": 0.0, "Hf": 0.06, "Nb": 0.0, "Ca": 0.02}, "lowest_empty_state_shares": {"O": 0.31, "Si": 0.0, "Hf": 0.02, "Nb": 0.67, "Ca": 0.0}, "threshold_shift_V": -0.401, "largest_force_left_eV_per_angstrom": 1.238, "dopants": {"Ca": {"effective_coordination_number": 4.46, "oxygen_bond_angstrom": 2.408, "share_of_its_oxygens_on_Si": 0.0, "share_of_its_oxygens_on_Hf": 0.75}, "Nb": {"effective_coordination_number": 4.73, "oxygen_bond_angstrom": 1.93, "share_of_its_oxygens_on_Si": 0.08, "share_of_its_oxygens_on_Hf": 0.73}}, "Si_O_Si_bridges": 47, "oxygens_on_one_Si": 2, "O_O_bonds": 0}, "structure_from_the_learned_potentials": {"cell_angstrom": [10.5, 10.5, 30.0], "elements": "O O Si O O O O O O O Si O O O Si Si O O Si Si O O Si Si O O Si O Si Si O Si Si Si Si Si O Si Si O Si O Si O O O O O Si O O O O O O Si O O O O O O O Si O O Si O O O O O Hf O O Hf O O O O O Hf Hf Hf O Hf O O O O Hf O O O Hf O O Hf Hf O O O O O O O Hf O O O Hf Hf Hf O O O O O O O O Hf O O O Hf Hf Hf O Hf O Hf O O Hf O O O O Hf Hf Hf O O O O O O O O O Nb O O Nb O Nb O O Nb Nb O Nb Ca O Ca O O O", "tags": "0101110100101101000010010111110001110000000001010000111101111101111110002112122122111122222122111122112112122111211221212211211212222112112212211111111111111111111111111", "positions_angstrom": [[8.918, 8.432, 8.592], [3.142, 10.404, 12.445], [9.775, 1.052, 7.358], [8.018, 10.18, 10.38], [9.892, 8.062, 10.987], [5.607, 0.542, 11.282], [4.837, 8.443, 8.19], [10.036, 6.383, 13.082], [6.283, 1.078, 8.806], [0.777, 1.049, 6.771], [6.438, 7.861, 12.144], [5.702, 6.305, 5.762], [0.884, 10.454, 10.936], [4.84, 6.606, 10.159], [7.134, 6.383, 6.634], [1.505, 10.311, 12.428], [3.78, 4.45, 5.507], [2.109, 9.531, 5.646], [1.842, 8.138, 6.488], [5.511, 2.351, 8.16], [6.923, 0.958, 15.126], [2.535, 3.349, 7.46], [4.111, 5.93, 6.157], [7.798, 3.858, 10.554], [6.579, 3.515, 7.938], [1.037, 8.764, 12.866], [0.51, 1.302, 10.128], [3.9, 4.983, 11.906], [0.392, 7.403, 12.108], [8.593, 8.643, 10.169], [4.159, 5.885, 7.781], [8.142, 3.76, 7.66], [2.794, 3.078, 9.03], [0.553, 2.694, 12.671], [2.34, 4.913, 11.452], [9.188, 4.965, 13.145], [8.94, 2.442, 7.059], [2.239, 0.499, 6.344], [9.228, 8.556, 7.002], [8.087, 7.658, 6.232], [5.133, 6.892, 8.625], [8.111, 5.044, 6.634], [3.501, 2.99, 6.196], [4.367, 2.756, 9.229], [4.866, 2.257, 6.686], [10.442, 2.382, 11.186], [2.849, 6.98, 5.839], [6.275, 4.451, 10.615], [3.508, 9.333, 8.519], [3.264, 0.193, 7.625], [6.653, 6.576, 8.176], [2.259, 8.384, 8.056], [7.328, 7.815, 10.781], [1.574, 6.38, 11.544], [1.759, 3.772, 12.457], [4.358, 9.997, 11.453], [0.204, 7.961, 6.544], [2.33, 4.368, 9.915], [7.586, 2.257, 10.79], [6.059, 6.329, 12.461], [5.041, 8.658, 12.009], [1.083, 1.219, 13.24], [8.663, 4.085, 9.17], [6.902, 0.866, 10.32], [3.6, 9.745, 10.05], [8.607, 4.686, 11.664], [5.281, 5.523, 11.293], [1.892, 1.838, 9.501], [9.954, 3.556, 13.505], [9.102, 10.183, 6.749], [2.8, 1.732, 5.413], [9.939, 0.973, 8.978], [10.369, 7.932, 24.16], [1.198, 4.32, 18.55], [8.472, 7.636, 20.773], [6.868, 2.684, 24.162], [1.639, 2.669, 20.771], [1.621, 3.977, 24.534], [3.368, 1.209, 22.773], [6.632, 5.052, 18.93], [10.367, 9.183, 22.576], [3.369, 2.682, 24.16], [6.885, 8.883, 20.514], [10.484, 4.09, 20.352], [10.426, 6.275, 19.742], [7.735, 8.558, 17.282], [8.619, 1.538, 24.587], [3.368, 6.46, 22.774], [6.87, 6.459, 22.774], [8.617, 9.227, 24.534], [8.619, 5.346, 23.062], [4.027, 8.017, 18.45], [10.37, 6.461, 22.771], [1.618, 1.536, 24.585], [10.232, 8.604, 20.339], [8.27, 2.259, 20.74], [1.361, 7.103, 17.305], [1.571, 1.22, 19.35], [3.369, 7.933, 24.161], [5.118, 1.536, 24.586], [5.074, 7.813, 20.805], [7.23, 8.565, 13.369], [10.368, 1.21, 22.774], [1.81, 10.353, 20.941], [5.818, 3.485, 16.385], [5.119, 6.786, 24.586], [4.97, 1.259, 19.269], [6.868, 9.182, 22.578], [10.368, 3.934, 22.58], [9.198, 4.368, 18.551], [5.136, 6.398, 19.346], [8.481, 6.189, 19.07], [6.87, 7.932, 24.161], [1.755, 5.173, 20.966], [7.259, 10.036, 18.786], [5.114, 3.977, 24.535], [8.615, 3.979, 24.536], [7.985, 5.199, 14.21], [6.869, 1.21, 22.774], [5.533, 5.968, 15.636], [8.621, 6.786, 24.587], [5.118, 0.096, 23.061], [8.529, 4.967, 20.92], [1.744, 7.893, 20.049], [3.368, 3.933, 22.576], [3.38, 9.03, 20.434], [6.846, 3.701, 20.464], [1.617, 0.097, 23.059], [5.075, 5.136, 20.954], [5.118, 5.347, 23.062], [5.118, 9.227, 24.535], [8.617, 0.098, 23.061], [6.868, 3.932, 22.578], [5.089, 2.662, 20.712], [3.291, 3.84, 20.467], [1.617, 9.227, 24.532], [9.35, 8.13, 18.431], [6.795, 2.176, 18.768], [3.369, 9.181, 22.577], [10.369, 2.683, 24.162], [10.177, 3.09, 17.22], [1.618, 5.347, 23.062], [1.617, 6.786, 24.586], [8.765, 1.274, 17.417], [7.982, 6.483, 16.914], [10.241, 2.245, 19.316], [3.362, 2.445, 18.885], [3.339, 10.389, 18.862], [2.894, 9.542, 16.092], [6.756, 7.57, 18.872], [8.937, 9.342, 15.79], [7.038, 5.153, 15.857], [10.446, 10.276, 19.11], [8.279, 3.376, 16.221], [8.672, 1.021, 19.396], [1.219, 1.498, 17.336], [6.964, 2.051, 16.687], [5.929, 8.866, 16.354], [8.628, 10.184, 20.894], [1.669, 6.24, 18.79], [7.951, 10.051, 14.311], [3.492, 5.322, 18.842], [4.312, 9.469, 17.136], [2.75, 3.344, 16.78], [5.165, 0.799, 17.251], [0.613, 9.743, 16.79], [0.849, 3.826, 15.957], [5.181, 10.37, 20.781], [9.034, 0.323, 13.244]]}, "structure_after_r2SCAN": {"cell_angstrom": [10.5, 10.5, 30.0], "elements": "O O Si O O O O O O O Si O O O Si Si O O Si Si O O Si Si O O Si O Si Si O Si Si Si Si Si O Si Si O Si O Si O O O O O Si O O O O O O Si O O O O O O O Si O O Si O O O O O Hf O O Hf O O O O O Hf Hf Hf O Hf O O O O Hf O O O Hf O O Hf Hf O O O O O O O Hf O O O Hf Hf Hf O O O O O O O O Hf O O O Hf Hf Hf O Hf O Hf O O Hf O O O O Hf Hf Hf O O O O O O O O O Nb O O Nb O Nb O O Nb Nb O Nb Ca O Ca O O O", "tags": "0101110100101101000010010111110001110000000001010000111101111101111110002112122122111122222122111122112112122111211221212211211212222112112212211111111111111111111111111", "positions_angstrom": [[8.918, 8.432, 8.592], [3.166, 10.388, 12.443], [9.775, 1.052, 7.358], [8.012, 10.16, 10.367], [9.928, 8.033, 10.963], [5.604, 0.552, 11.27], [4.837, 8.443, 8.19], [10.061, 6.365, 13.063], [6.283, 1.078, 8.806], [0.777, 1.049, 6.771], [6.505, 7.836, 12.165], [5.702, 6.305, 5.762], [0.937, 10.428, 10.896], [4.866, 6.611, 10.167], [7.134, 6.383, 6.634], [1.521, 10.262, 12.398], [3.78, 4.45, 5.507], [2.109, 9.531, 5.646], [1.842, 8.138, 6.488], [5.511, 2.351, 8.16], [7.924, 0.78, 15.007], [2.535, 3.349, 7.46], [4.111, 5.93, 6.157], [7.815, 3.838, 10.564], [6.579, 3.515, 7.938], [1.19, 8.662, 12.795], [0.515, 1.285, 10.13], [3.936, 4.973, 11.896], [0.438, 7.359, 12.061], [8.615, 8.63, 10.171], [4.159, 5.885, 7.781], [8.142, 3.76, 7.66], [2.794, 3.078, 9.03], [0.639, 2.654, 12.671], [2.387, 4.884, 11.42], [9.253, 4.928, 13.188], [8.94, 2.442, 7.059], [2.239, 0.499, 6.344], [9.228, 8.556, 7.002], [8.087, 7.658, 6.232], [5.133, 6.892, 8.625], [8.111, 5.044, 6.634], [3.501, 2.99, 6.196], [4.367, 2.756, 9.229], [4.866, 2.257, 6.686], [10.44, 2.333, 11.223], [2.849, 6.98, 5.839], [6.3, 4.444, 10.609], [3.508, 9.333, 8.519], [3.264, 0.193, 7.625], [6.653, 6.576, 8.176], [2.259, 8.384, 8.056], [7.368, 7.78, 10.784], [1.586, 6.318, 11.503], [1.845, 3.694, 12.373], [4.391, 9.976, 11.464], [0.204, 7.961, 6.544], [2.361, 4.394, 9.873], [7.601, 2.238, 10.788], [6.092, 6.304, 12.472], [5.131, 8.676, 12.054], [1.118, 1.168, 13.236], [8.663, 4.085, 9.17], [6.903, 0.853, 10.314], [3.63, 9.705, 10.061], [8.588, 4.607, 11.752], [5.315, 5.52, 11.287], [1.885, 1.853, 9.508], [10.104, 3.566, 13.542], [9.102, 10.183, 6.749], [2.8, 1.732, 5.413], [9.939, 0.973, 8.978], [11.462, 7.593, 23.985], [2.208, 4.006, 18.33], [9.579, 7.324, 20.624], [7.962, 2.345, 23.987], [2.729, 2.342, 20.595], [2.715, 3.638, 24.359], [4.462, 0.87, 22.598], [7.776, 4.657, 18.632], [11.461, 8.844, 22.401], [4.462, 2.344, 23.985], [7.939, 8.524, 20.359], [11.562, 3.74, 20.202], [11.512, 5.983, 19.609], [8.833, 8.241, 17.163], [9.712, 1.199, 24.412], [4.462, 6.121, 22.6], [7.963, 6.12, 22.599], [9.711, 8.888, 24.359], [9.713, 5.008, 22.886], [5.14, 7.77, 18.249], [11.463, 6.122, 22.596], [2.711, 1.197, 24.41], [11.341, 8.293, 20.212], [9.354, 1.926, 20.583], [2.421, 6.841, 17.149], [2.649, 0.876, 19.199], [4.462, 7.594, 23.986], [6.212, 1.198, 24.411], [6.148, 7.44, 20.538], [7.376, 8.419, 13.396], [11.462, 0.871, 22.599], [2.88, 9.999, 20.772], [6.686, 3.172, 16.321], [6.213, 6.448, 24.411], [6.022, 0.935, 19.141], [7.961, 8.843, 22.403], [11.461, 3.595, 22.405], [10.295, 4.04, 18.463], [6.224, 6.032, 18.945], [9.608, 5.882, 18.946], [7.964, 7.593, 23.986], [2.817, 4.828, 20.788], [8.327, 9.721, 18.639], [6.208, 3.638, 24.36], [9.709, 3.64, 24.361], [8.155, 5.098, 14.402], [7.962, 0.871, 22.599], [6.41, 5.892, 16.825], [9.715, 6.447, 24.412], [6.212, -0.243, 22.886], [9.591, 4.64, 20.761], [2.838, 7.563, 19.853], [4.462, 3.594, 22.401], [4.479, 8.662, 20.25], [7.916, 3.388, 20.281], [2.711, -0.242, 22.884], [6.243, 4.801, 20.697], [6.212, 5.008, 22.887], [6.212, 8.888, 24.36], [9.711, -0.241, 22.886], [7.962, 3.593, 22.403], [6.164, 2.314, 20.581], [4.392, 3.523, 20.302], [2.71, 8.888, 24.357], [10.485, 7.87, 18.262], [7.836, 1.848, 18.644], [4.462, 8.842, 22.402], [11.462, 2.344, 23.987], [11.24, 2.765, 17.076], [2.711, 5.008, 22.887], [2.711, 6.448, 24.411], [9.781, 1.008, 17.237], [9.169, 6.158, 16.824], [11.324, 1.916, 19.154], [4.438, 2.142, 18.711], [4.41, 10.071, 18.702], [3.967, 9.256, 15.922], [7.906, 7.228, 18.728], [9.846, 8.972, 15.546], [7.782, 4.887, 16.257], [11.495, 9.98, 18.978], [9.173, 3.249, 16.292], [9.757, 0.685, 19.253], [2.271, 1.118, 17.201], [7.969, 1.789, 16.596], [7.085, 8.704, 16.152], [9.698, 9.858, 20.738], [2.703, 5.881, 18.603], [8.55, 9.626, 14.253], [4.492, 5.03, 18.773], [5.391, 9.181, 16.952], [3.812, 2.626, 16.44], [6.168, 0.539, 17.095], [1.663, 9.129, 16.668], [1.89, 3.337, 15.718], [6.264, 10.022, 20.624], [9.4, -0.264, 12.879]]}, "run_times": ["melt and quench of 2 cells with the learned potential PET-MAD, 64 runs (169 atoms): 3,051 to 6,367 s each on 4 vCPUs (AMD EPYC).", "r²SCAN relaxation, 128 runs (169 atoms): 98 to 828 s each on 16 vCPUs (AMD EPYC, Intel Xeon).", "HSE06 single point, 3 runs (169 atoms): 492 to 898 s each on 16 vCPUs (AMD EPYC, Intel Xeon)."]}